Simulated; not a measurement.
{"formula": "BaTeO3", "space_group": "P2_1/m", "property": "point defect", "of": {"defect": "Cl on O's site", "site": ["O", "2e", 0.8453, 0.25, 0.8872]}, "method": {"name": "HSE06 supercell at one k-point, with the atoms held where r²SCAN left them after a search in PBEsol, and corrected for its size", "program": "VASP 6.6.1, with our DFT code for the band gap and the permittivities, and pydefect 0.10.1 for the correction", "known_error": "Twenty donors' levels were 0.13 eV from measured ones on average, but the eight deeper than 0.1 eV were 0.3 off and the worst 1.2."}, "notes": ["Charges from +1 to −1 were calculated, in a supercell of 60 atoms whose images lie 11.2 Å apart. There, at one mean-value k-point, away from Γ, VASP relaxed nine defect structures with PBEsol, and then, with r²SCAN, the best at each charge that the defect held. A relaxation stops, often at its first step in the second functional, once it is predicted to gain under 4 meV more in the first or 8 meV in the second, and that gain is counted. One that runs out of steps may have up to 50 meV left. The size correction (after Kumagai and Oba) uses a static permittivity of 8.9 to 19.6 by axis. Of two sites it is on the one that is lowest at a charge of +1, by 1.22 eV in PBEsol. Its other charges were started only there, and on another site its levels may differ.", "VASP then ran HSE06 on four of the defect's structures and on the perfect cell, with the atoms held. Those are the states that were stable in r²SCAN or might become so, and the hybrid hasn't tested any other charge. The valence-band top is the perfect cell's highest level, moved by r²SCAN's step from its k-point to the true top, and the gap of 3.9 eV is HSE06's by our DFT code. These values leave out spin–orbit coupling, which hardly changes the ground state's gap.", "Only the nearest neighbours are listed, so longer bonds may be left out.", "The remaining notes are on the crystal's structure and ground state.", "The gap in r²SCAN is typically 20 to 30% too narrow, by our tests."], "caution": "Some of these results are doubtful; see the notes after them.", "structure": {"cell": {"a": 4.638, "b": 5.937, "c": 7.102, "beta": 106.33}, "sites": [["Ba", "2e", 0.1608, 0.25, 0.3107], ["Te", "2e", 0.4292, 0.25, 0.8505], ["O", "2e", 0.8453, 0.25, 0.8872], ["O", "4f", 0.3223, 0.0123, 0.672]], "relaxed_in": "r²SCAN", "starting_structure": "a measured one from the Crystallography Open Database"}, "values": {"host_band_gap_eV": 3.9, "stable_charges": null, "transition_levels": [{"charges": "+1/-1", "above_valence_band_eV": null, "below_conduction_band_eV": null}]}, "ground_state": {"method": "r²SCAN", "program": "our DFT code", "energy_above_hull_meV_per_atom": 0, "magnetic_order": "none"}, "repeats": [{"of": "the study of a defect in HSE06", "report": ["Where the record gives no value, any figure that this repeat has for it isn't a value either.", "Our DFT code repeated one HSE06 run for each charge that counts, on the structure that was picked from VASP's runs, with its own PAW files. Counting from the valence-band top, it has (+1/−1) at 3.16 eV (3.19 eV). VASP's values are in brackets. The gap, the step from the supercell's k-point to the true valence-band top and the permittivity weren't repeated. Our DFT code's orbitals weren't examined, so VASP's runs decide which states count.", "The repeat doesn't remove any doubt that the notes give."], "run_times": {"this_calculation": ["Our DFT code, HSE06 single point, 4 runs (60 atoms, 1 k-point): from 42 s (charged cell) to 2.0 min (spin-polarised) on 16 vCPUs (AMD EPYC), summing to 4.6 min.", "pydefect, finite-size charge corrections, 2 runs: 3 s each on 4 vCPUs (AMD EPYC).", "Our DFT code, r²SCAN single point with band energies (10 atoms, 108 k-points, bands at 26 k-points): 16 s on 4 vCPUs (AMD EPYC).", "Together these used 75 vCPU-minutes."]}}], "notes_on_the_results": {"notes": ["The study in r²SCAN has these doubts. At a charge of −1, but for the move of the conduction-band bottom to HSE06's, electrons are bound hardly more deeply than in the perfect crystal, if at all, and may lie on the host. So that charge isn't counted. Whether a charge more negative than +1 is stable isn't known, since that turns on an energy that this method can't give. The hybrid ran only on its structures, so a level beside a charge of −1 isn't settled here either.", "As the Fermi level rises through the gap, the defect's charge seems to go from +1 to −1. (+1/−1) isn't settled, and came out 3.19 eV above the valence-band top and 0.71 eV below the conduction-band bottom. It takes more than one electron at once (negative U), and there the charge 0 lies 0.31 eV higher.", "Counting from the valence-band top, the study from r²SCAN's energies, in the same gap, has (+1/−1) at 3.12 eV. Not all of that study's levels are settled.", "At a charge of +1, it has 2 Te at 2.78 to 2.92 Å, 3 Ba at 3.15 to 3.25 Å and 4 O at 3.16 to 3.28 Å, where O had 2 Te at 1.87 to 2.79 Å, 4 O at 2.85 to 3.34 Å and 3 Ba at 2.95 to 3.28 Å, and one Te atom has moved 0.7 Å away from the defect's site. At a charge of −1, it has 2 Te at 2.79 to 3.25 Å, 3 Ba at 3.02 to 3.24 Å and 5 O at 3.13 to 3.31 Å, where O had 2 Te at 1.87 to 2.79 Å, 5 O at 2.85 to 3.48 Å and 3 Ba at 2.95 to 3.28 Å, and lies 0.3 Å off the site, and one Te atom has moved 1.1 Å away from the defect's site.", "At a charge of −1 the extra electrons spread widely from each of the search's usual starting structures that settled in PBEsol, whose conduction band lies too low. So three distorted starting structures were relaxed again at a k-point where that band lies 0.10 eV higher. The lowest structure that kept those electrons localised was relaxed in r²SCAN at the usual k-point, and kept them there too.", "HSE06 often makes so wide a gap too narrow, by a few tenths of an eV or, in the widest, by over 2 eV, so levels may lie further from one edge or both than is given, and one just inside the true gap may be missed."]}, "run_times": {"this_property": ["Our DFT code, r²SCAN single point (10 atoms, 48 k-points): 10 s on 4 vCPUs (Intel Xeon 6975P-C).", "Our DFT code, HSE06 single point with band energies (10 atoms, 36 k-points, bands at 4 k-points): 57 s on 16 vCPUs (AMD EPYC).", "Our DFT code, r²SCAN single point with band energies (10 atoms, 108 k-points, bands at 4 k-points): 12 s on 4 vCPUs (AMD EPYC).", "Our DFT code, r²SCAN DFPT Γ-point phonons, permittivity and Born charges with their ground state (10 atoms, 48 k-points, further k-points of its own for the field's response): 4.5 min on 4 vCPUs (AMD EPYC 7R43).", "Our DFT code, r²SCAN DFPT Γ-point phonons with their ground state (10 atoms, 200 k-points): 18 s on 16 vCPUs (AMD EPYC 9R45).", "pydefect, finite-size charge corrections, 15 runs: 2 to 4 s each on 4 vCPUs, summing to 37 s.", "Its runs, timed or not, include those on the perfect crystal, and the semilocal search for the defect's structures."]}}